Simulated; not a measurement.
{"formula": "VNiRhPt", "space_group": "I-4m2", "property": "Bader charges", "method": {"name": "r²SCAN, with Bader's analysis of the density", "program": "our DFT code", "known_error": "In our tests on over 100 crystals, our DFT code's and VASP's mean charges of an element differed by 0.01 e in the median, and by about 0.3 e at most, in perchlorates, where our DFT code's match a calculation with all the electrons."}, "notes": ["A Bader charge is not an oxidation state: in a salt it's usually smaller, and in an alloy it also counts how the atoms share the space.", "Our own script averages the atoms' charges, and gives any maximum of the density on a bond between two like atoms of a non-metal or metalloid to those atoms.", "Electrons between the atoms, as in an electride, count as an atom's unless the density has a maximum there.", "The values leave out spin–orbit coupling."], "caution": "The crystal's structure or ground state is in some doubt; see the notes after the results.", "values": {"mean_charges_e": {"V": 1.33, "Ni": 0.04, "Rh": -0.45, "Pt": -0.93}, "mean_basin_volumes_Å3": {"V": 9.0, "Ni": 10.8, "Rh": 15.1, "Pt": 17.5}}, "structure": {"cell": {"a": 3.808, "c": 7.228}, "sites": [["V", "2a", 0, 0, 0], ["Ni", "2b", 0, 0, 0.5], ["Rh", "2c", 0, 0.5, 0.25], ["Pt", "2d", 0, 0.5, 0.75]], "relaxed_in": "r²SCAN", "starting_structure": "a calculated one from the Alexandria database"}, "ground_state": {"method": "r²SCAN", "program": "our DFT code", "energy_above_hull_meV_per_atom": 5, "magnetic_order": "antiferromagnetic"}, "notes_on_the_results": {"notes": ["The remaining notes are on the crystal's structure and ground state.", "DFT often gives a metal weak moments that the real one lacks, so this one's may not be real."]}, "run_times": {"this_property": ["Our DFT code, r²SCAN single point with Bader charges (8 atoms, 1,944 k-points, spin-polarised): 91 s on 16 vCPUs (AMD EPYC)."]}}